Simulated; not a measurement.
{"formula": "AsSe", "space_group": "P2_12_12_1", "property": "relaxed structure and formation energy", "method": {"name": "r²SCAN+rVV10", "program": "dft", "known_error": "On crystals of molecules or chains in our tests, it missed measured formation enthalpies by 0.07 eV per atom and volumes by 3% on average. Its competing phases and elements may have used any of our builds. Put on one zero, their energies agreed within 0.13 meV per atom in nine of ten, but about one magnetic run in fifty ended in another state."}, "notes": ["The hull is built from a list of measured and predicted phases of these elements, in the same method. Most of those were relaxed by a learned potential and then loosely by DFT, which in a few left the potential's cell as it was.", "A label such as As1 counts that element's sites, in the structure's order.", "The formation energy is relative to grey As and trigonal Se."], "caution": "Some of these results are doubtful; see the notes after them.", "structure": {"cell": {"a": 5.803, "b": 6.967, "c": 10.94}, "sites": [["As", "4a", 0.0697, 0.1264, 0.1966], ["As", "4a", 0.2128, 0.584, 0.1401], ["Se", "4a", 0.101, 0.8795, 0.4329], ["Se", "4a", 0.1501, 0.6521, 0.789]], "relaxed_in": "r²SCAN+rVV10", "before_relaxation": {"source": "a calculated one from the Alexandria database", "space_group": "P2_12_12_1", "cell": {"a": 5.95, "b": 7.387, "c": 11.216}, "sites": [["As", "4a", 0.059, 0.0922, 0.2038], ["As", "4a", 0.2326, 0.5214, 0.1468], ["Se", "4a", 0.1061, 0.8542, 0.4167], ["Se", "4a", 0.1735, 0.6999, 0.8052]]}}, "values": {"formation_energy_eV_per_atom": 0.001, "energy_above_hull_meV_per_atom": 115, "cohesive_energy_eV_per_atom": 2.88, "band_gap_eV": 0.86, "gap_is_direct": false, "least_direct_gap_eV": 1.11, "density_g_per_cm3": 4.62, "volume_Å3_per_atom": 27.64, "magnetic_order": "none", "dimensions_of_bonding": 1, "is_polar": false, "nearest_neighbours_Å": {"As–As": 2.44, "As–Se": 2.45}, "neighbours": {"As1": "1 As at 2.44 Å and 2 Se at 2.46 and 2.47 Å", "As2": "1 As at 2.44 Å and 2 Se at 2.45 Å", "Se1": "2 As at 2.45 and 2.47 Å (86° apart)", "Se2": "2 As at 2.45 and 2.46 Å (86° apart)"}, "lowest_mixture_of_other_formulas": [{"formula": "As2Se3", "space_group": "P2_1/c", "share_of_atoms": 0.833, "formation_energy_eV_per_atom": -0.137, "structure_is_from": "the Materials Project"}, {"formula": "As", "share_of_atoms": 0.167}], "energy_above_that_mixture_meV_per_atom": 115}, "measured": ["Measured on As4Se4 (monoclinic, P21/c): density 4.811 g/cm³.", "Measured on As4Se4 (monoclinic, P21/c): formation enthalpy -154 kJ/mol (298.15 K).", "Measured on As50Se50 (amorphous): optical gap 1.55 eV (298 K, glass; edge at 15% transmission, 0.178 cm thick (absorption about 8 cm-1), optical transmission).", "Measured on AsSe (P21/c): volume 26.61 Å³/atom (diffraction).", "Measured on AsSe (P21/c): volume 26.63 Å³/atom (diffraction)."], "notes_on_the_results": {"notes": ["DFT reaches this structure both by itself and after a learned potential has taken the relaxation's first steps. No distortion of lower symmetry was looked for, except any that an order of spins or orbitals brings, so the crystal may be unstable against one.", "The crystal's relaxation moved far from the starting structure.", "The strongest bonds, judged by their lengths, form chains, and the shortest contact between those is As–Se at 3.23 Å.", "Another structure of this formula, a measured one (COD 9013605) in space group P2_1/c, made of separate As₄Se₄ molecules, lies 110 meV per atom below the crystal. That structure has a formation energy of −0.108 eV per atom and 26.9 Å³ per atom, and is listed with 32 atoms in its primitive cell. On its own mesh of k-points, that structure's gap is 1.4 eV in r²SCAN+rVV10.", "No moments survive from a start with parallel spins.", "The band gap is indirect, from Γ to a point near k = (0, 0.38, 0). The least direct gap lies at a point near k = (0, 0.32, 0). Here k is in the reciprocal axes of the conventional cell.", "At its size, the gap in r²SCAN+rVV10 is typically 20 to 40% too narrow, by our tests, and can be under half the real one."]}, "run_times": {"relaxation_and_ground_state": ["The learned potential PET-MAD, first guess at the structure, which DFT may not use (16 atoms): 14 s on 4 vCPUs (Intel Xeon).", "r²SCAN+rVV10 single point, 2 runs (16 atoms, spin-polarised): 21 s (16 k-points) and 33 s (24 k-points) on 4 vCPUs (AMD EPYC).", "r²SCAN+rVV10 relaxation, 5 runs (16 atoms): from 16 s (96 k-points, 2 steps) to 41 s (36 k-points, 14 steps) on 16 vCPUs (AMD EPYC), summing to 2.0 min.", "r²SCAN+rVV10 single point with band energies, 2 runs (16 atoms, 48 k-points): 11 s (bands at 12 k-points) and 31 s (bands at 87 k-points) on 16 vCPUs (AMD EPYC).", "Together these used 48 vCPU-minutes."]}}